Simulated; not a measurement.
{"formula": "PbTi2O6", "space_group": "C2/m", "property": "electric field gradients and quadrupole couplings", "method": {"name": "r²SCAN", "program": "dft", "known_error": "In our tests on 74 crystals, 83 quadrupole couplings of various elements lay typically 10% from the measured ones, and within 25% four times in five, though small ones can be far off."}, "notes": ["The gradients are for atoms at rest. Vzz is the tensor's principal value of largest size. A coupling is the size of eQVzz/h, for the isotope's tabulated quadrupole moment Q (Stone, IAEA, INDC(NDS)-0833, 2021). A site's number counts its element's sites in the structure's order.", "Spin–orbit coupling is left out, which can move the gradients at and beside Pb. In our tests it moved some heavy elements' by next to nothing, and Bi's in Bi₂Se₃ by over half.", "We haven't compared a gradient at Pb with measurement, so the known error doesn't cover it.", "The remaining notes are on the crystal's structure and ground state.", "The gap in r²SCAN is typically 20 to 30% too narrow, by our tests."], "caution": "Some of these results are doubtful; see the notes after them.", "structure": {"cell": {"a": 9.827, "b": 3.657, "c": 6.711, "beta": 115.84}, "sites": [["Pb", "2a", 0, 0, 0], ["Ti", "4i", 0.177, 0, 0.6155], ["O", "4i", 0.0156, 0, 0.6932], ["O", "4i", 0.2899, 0, 0.4145], ["O", "4i", 0.3484, 0, 0.8946]], "relaxed_in": "r²SCAN", "starting_structure": "a calculated one, made by putting other elements into a structure from the Materials Project or the Crystallography Open Database and relaxing it with the learned potential PET-OMat"}, "values": {"sites": {"Pb": {"Vzz_1e21_V_per_m2": 29.2, "asymmetry": 0.45}, "Ti": {"Vzz_1e21_V_per_m2": -3.75, "asymmetry": 0.86, "Vzz_axis": "along b", "isotope": "49Ti", "quadrupole_coupling_size_MHz": 22.4, "highest_NQR_line_MHz": 4.42}, "O1": {"Vzz_1e21_V_per_m2": 9.1, "asymmetry": 0.31, "isotope": "17O", "quadrupole_coupling_size_MHz": 5.63, "highest_NQR_line_MHz": 1.66}, "O2": {"Vzz_1e21_V_per_m2": 1.48, "asymmetry": 0.79, "isotope": "17O", "quadrupole_coupling_size_MHz": 0.914, "highest_NQR_line_MHz": 0.25}, "O3": {"Vzz_1e21_V_per_m2": 6.83, "asymmetry": 0.98, "isotope": "17O", "quadrupole_coupling_size_MHz": 4.23, "highest_NQR_line_MHz": 1.12}}}, "ground_state": {"method": "r²SCAN", "program": "dft", "energy_above_hull_meV_per_atom": 17, "magnetic_order": "none"}, "notes_on_the_results": {"notes": ["Where the asymmetry is near 1, Vzz's sign and axis say little."]}, "run_times": {"this_property": ["r²SCAN single point with electric field gradients (9 atoms, 400 k-points): 12 s on 4 vCPUs (AMD EPYC)."]}}